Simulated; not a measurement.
{"formula": "PdPt2Ag", "space_group": "P4/mmm", "property": "plasma frequency and Fermi velocity", "method": {"name": "r²SCAN", "program": "The DFT code and BoltzTraP2 26.3.1", "known_error": "In our tests on 28 metals, its plasma frequencies missed the measured ones by 13% in the median and were mostly too high, most of all in the magnets Fe and FeSn, at 1.7 and 2.6 times the measured."}, "notes": ["BoltzTraP2 interpolated the bands from 5184 irreducible k-points. The sums over the Fermi surface are at 300 K, without spin–orbit coupling. The plasma frequency is Drude's, unscreened. All electrons are taken to have one mean free path λ, which isn't calculated. Correlations that make electrons heavier are left out."], "values": {"plasma_frequency_eV": 6.51, "rms_fermi_velocity_1e5_m_per_s": 5.05, "resistivity_times_mean_free_path_1e-16_ohm_m2": 6.79, "lowest_plasma_frequency_eV": 6.03, "highest_plasma_frequency_eV": 6.74, "resistivity_times_mean_free_path_along_best_axis_1e-16_ohm_m2": 6.51, "resistivity_times_mean_free_path_along_worst_axis_1e-16_ohm_m2": 7.42}, "structure": {"cell": {"a": 3.923, "c": 4.042}, "sites": [["Pd", "1a", 0, 0, 0], ["Pt", "2e", 0, 0.5, 0.5], ["Ag", "1c", 0.5, 0.5, 0]], "relaxed_in": "r²SCAN", "starting_structure": "a calculated one from the Alexandria database"}, "ground_state": {"method": "r²SCAN", "program": "dft", "energy_above_hull_meV_per_atom": 49, "magnetic_order": "none"}, "notes_on_the_results": {"notes": ["The plasma frequency is 6.74 eV in the ab plane and 6.03 along c, with a root mean square of 6.51. On their own k-mesh, these sums have 0.99 states per eV and atom at the Fermi level.", "The resistivity times λ is 6.51 × 10⁻¹⁶ Ω m² in the ab plane and 7.42 along c, with a harmonic mean of 6.79."]}, "run_times": {"this_property": ["r²SCAN single point with band energies, 7 runs (4 atoms, 686 k-points): from 11 s (bands at 294 k-points) to 24 s (bands at 720 k-points) on 4 vCPUs (Intel Xeon), summing to 2.2 min.", "r²SCAN single point with band energies, 5 runs (4 atoms, 686 k-points): from 7 s (bands at 975 k-points) to 17 s (bands at 1,728 k-points) on 16 vCPUs (Intel Xeon), summing to 55 s.", "BoltzTraP2, band interpolation and Boltzmann transport, 4 runs (4 atoms, 6 bands): from 15 s (120 irreducible k-points) to 49 s (1,950 irreducible k-points) on 4 vCPUs (AMD EPYC), summing to 1.7 min.", "BoltzTraP2, band interpolation and Boltzmann transport (4 atoms, 6 bands, 5,184 irreducible k-points): 2.2 min on 32 vCPUs (AMD EPYC).", "Together these used 1.7 vCPU-hours."]}}